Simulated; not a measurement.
{"formula": "Tl2MnCl3F", "space_group": "Immm", "property": "band gap", "method": {"name": "HSE06, without phonons or spin–orbit coupling, but for the values that name the coupling", "program": "dft", "known_error": "In our tests on 44 magnetic insulators of 3d metals, HSE06 missed the measured gap, mostly an edge of absorption, by 0.7 eV on average, and was usually too wide."}, "notes": ["Whether the gap is direct is judged in the zone of the magnetic cell, which is twice as large as the crystal's primitive cell and folds its bands.", "Excitations within a partly filled d shell can absorb light far below this gap.", "That is with the moments along c, and is only an estimate, since a magnet's band edges may be other states in the two methods.", "The remaining notes are on the crystal's structure and ground state.", "r²SCAN+U+rVV10 can choose the wrong magnetic order, or give one to a crystal that really has none."], "structure": {"cell": {"a": 4.082, "b": 5.09, "c": 16.456}, "sites": [["Tl", "4i", 0, 0, 0.3508], ["Mn", "2a", 0, 0, 0], ["Cl", "2d", 0.5, 0, 0.5], ["Cl", "4i", 0, 0, 0.1568], ["F", "2b", 0, 0.5, 0.5]], "relaxed_in": "r²SCAN+U+rVV10 (U = 1.7 eV on Mn)", "starting_structure": "a calculated one from the Alexandria database"}, "values": {"band_gap_eV": 3.43, "gap_type": "direct", "least_direct_gap_eV": 3.43, "band_gap_with_spin_orbit_eV": 3.16, "sizes_of_the_largest_moments_within_atomic_spheres_μB": {"Mn": 4.13}}, "ground_state": {"method": "r²SCAN+U+rVV10", "program": "dft", "energy_above_hull_meV_per_atom": 12, "band_gap_eV": 2.89, "band_gap_with_spin_orbit_eV": 2.63, "magnetic_order": "antiferromagnetic"}, "notes_on_the_results": {"notes": ["The gap with spin–orbit coupling is HSE06's, less the 0.27 eV that the coupling takes from the gap in r²SCAN+U+rVV10 on this structure."]}, "run_times": {"this_property": ["HSE06 single point with band energies (14 atoms, 24 k-points, bands at 4 k-points, spin-polarised): 26 s on 16 vCPUs (AMD EPYC)."]}}